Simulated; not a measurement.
{"formula": "Fe3S", "space_group": "I-4", "property": "plasma frequency and Fermi velocity", "method": {"name": "r²SCAN", "program": "The DFT code and BoltzTraP2 26.3.1", "known_error": "In our tests on 28 metals, its plasma frequencies missed the measured ones by 13% in the median and were mostly too high, most of all in the magnets Fe and FeSn, at 1.7 and 2.6 times the measured."}, "notes": ["BoltzTraP2 interpolated the bands from 390 irreducible k-points. The sums over the Fermi surface are at 300 K, without spin–orbit coupling. The plasma frequency is Drude's, unscreened. All electrons are taken to have one mean free path λ, which isn't calculated. Correlations that make electrons heavier are left out.", "These are the figures of the magnetic order that is given, and can change much with that order.", "The remaining notes are on the crystal's structure and ground state.", "r²SCAN can give a metal moments that are too large, or that the real one lacks, and can choose the wrong order.", "r²SCAN puts the magnetic metals Cr, Fe and Co too low in energy beside many of their compounds, so this crystal's energy above the hull may be too high."], "caution": "The crystal's structure or ground state is in some doubt; see the notes after the results.", "structure": {"cell": {"a": 9.036, "c": 4.81}, "sites": [["Fe", "8g", 0.0397, 0.1549, 0.2189], ["Fe", "8g", 0.082, 0.6025, 0.027], ["Fe", "8g", 0.1653, 0.7187, 0.4952], ["S", "8g", 0.0515, 0.2039, 0.7376]], "relaxed_in": "r²SCAN", "starting_structure": "a calculated one from the Materials Cloud three-dimensional crystals database, as copied in the data set Massive Atomic Diversity"}, "values": {"plasma_frequency_eV": 1.55, "rms_fermi_velocity_1e5_m_per_s": 1.88, "resistivity_times_mean_free_path_1e-16_ohm_m2": 47.2, "lowest_plasma_frequency_eV": 1.25, "highest_plasma_frequency_eV": 2.02, "resistivity_times_mean_free_path_along_best_axis_1e-16_ohm_m2": 31.0, "resistivity_times_mean_free_path_along_worst_axis_1e-16_ohm_m2": 63.9, "spin_polarisation_of_current_percent": 34}, "ground_state": {"method": "r²SCAN", "program": "dft", "energy_above_hull_meV_per_atom": 191, "magnetic_order": "ferromagnetic"}, "notes_on_the_results": {"notes": ["The plasma frequency is 1.25 eV in the ab plane and 2.02 along c, with a root mean square of 1.55.", "The resistivity times λ is 63.9 × 10⁻¹⁶ Ω m² in the ab plane and 31.0 along c, with a harmonic mean of 47.2.", "The mean plasma frequency is 1.27 eV for the majority spin and 0.89 eV for the minority spin, which add in squares. In these sums the two spins have 0.06 and 0.26 states per eV and atom, with root-mean-square velocities of 3.61 and 1.20 × 10⁵ m/s. With one relaxation time, the current's spin polarisation is 34%, in favour of the majority spin.", "The remaining notes are on the crystal's structure and ground state.", "Another structure of this formula, one from the Materials Project in space group Pnma, lies 23 meV per atom below the crystal."]}, "run_times": {"this_property": ["r²SCAN single point with band energies, 8 runs (16 atoms, 500 k-points, spin-polarised): from 48 s (bands at 56 k-points) to 91 s (bands at 160 k-points) on 16 vCPUs (AMD EPYC), summing to 9.7 min.", "BoltzTraP2, band interpolation and Boltzmann transport, 3 runs (16 atoms, 13 bands): from 5 s (168 irreducible k-points) to 6 s (390 irreducible k-points) on 4 vCPUs (AMD EPYC), summing to 17 s.", "Together these used 2.6 vCPU-hours."]}}